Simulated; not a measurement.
{"formula": "CsRb3Au2P2", "space_group": "Pm", "property": "Mössbauer parameters", "of": {"nucleus": "197Au"}, "method": {"name": "r²SCAN+rVV10", "program": "dft", "known_error": "Those of linear gold(I) were 11 to 38% too small, and those of square-planar gold(III) up to 1.9 mm/s off, most of all where the measured one is near zero."}, "notes": ["Spin–orbit coupling is left out, which can move the gradients at and beside Au. In our tests it moved some heavy elements' by next to nothing, and Bi's in Bi₂Se₃ by over half.", "The line was fitted to shifts from −1.47 to +2.45 mm/s, so one outside that range may be further off."], "caution": "The crystal's structure or ground state is in some doubt; see the notes after the results.", "structure": {"cell": {"a": 6.341, "b": 6.34, "c": 6.513, "beta": 107.67}, "sites": [["Cs", "1a", 0, 0, 0], ["Rb", "1a", 0.3481, 0, 0.6629], ["Rb", "1b", 0.0667, 0.5, 0.356], ["Rb", "1b", 0.7218, 0.5, 0.6927], ["Au", "2c", 0.5374, 0.2511, 0.1795], ["P", "1a", 0.7615, 0, 0.4272], ["P", "1b", 0.3054, 0.5, 0.9354]], "relaxed_in": "r²SCAN+rVV10", "starting_structure": "a calculated one from the Open Quantum Materials Database"}, "values": {"sites": {"Au": {"isomer_shift_mm_per_s": null, "quadrupole_splitting_mm_per_s": -6.32, "Vzz_1e21_V_per_m2": -59.6, "asymmetry": 0.01, "Vzz_axis": "towards a neighbouring P"}}}, "ground_state": {"method": "r²SCAN+rVV10", "program": "dft", "energy_above_hull_meV_per_atom": 6, "magnetic_order": "none"}, "notes_on_the_results": {"notes": ["The parameters are for atoms at rest. Velocities are for the γ ray of 77.3 keV. The splitting has the sign of eQVzz, for the ground level's tabulated quadrupole moment Q of +547 mb (Stone, IAEA, INDC(NDS)-0833, 2021).", "At Au the isomer shift comes out as +4.21 mm/s.", "By Löwdin's projections in the DFT code, Au's d orbitals hold 9.69 electrons, and dxy + dx²−y² − (dxz + dyz)/2 − dz² is +0.20, with z along the axis of Vzz. These counts move charge from anions to cations, so they compare only between sites with like neighbours, and to about 0.03 electron. A positive imbalance makes Vzz more positive, but uneven p orbitals, which aren't counted, often outweigh it.", "The isomer shift is against a source in Pt, from the density at the nucleus by a straight line that is fitted to the measured shifts of 12 sites. It misses those by nearly a fifth of their range, so the shift isn't given as a value.", "The remaining notes are on the crystal's structure and ground state.", "At its size, the gap in r²SCAN+rVV10 is typically 20 to 40% too narrow, by our tests, and can be under half the real one."]}, "run_times": {"this_property": ["r²SCAN+rVV10 single point with electric field gradients (8 atoms, 150 k-points): 42 s on 4 vCPUs (Intel Xeon).", "r²SCAN+rVV10 single point (8 atoms, 150 k-points): 25 s on 4 vCPUs (AMD EPYC).", "Together these used 4.5 vCPU-minutes."]}}